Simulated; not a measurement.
{"formula": "Sr2Ga", "space_group": "C2/m", "property": "orbital make-up of the electronic states", "method": {"name": "r²SCAN, with Löwdin's projections of the states", "program": "our DFT code", "known_error": "In our tests on 61 crystals, our DFT code and VASP agreed within 0.05 eV on a centre and 1 point on a share nine times in ten, but another choice of orbitals often changes a share by 10 to 60% of itself, and typically moves a centre by 0.1 eV, or by 0.3 for an early metal's d and 0.7 for a metal's p."}, "notes": ["Our DFT code projects the states on free atoms' orbitals, made orthogonal by Löwdin's method, and our own script averages over energy, so counts and shares are approximate.", "A shell's centre is the mean energy of the middle 80% of its filled states, over all its element's atoms, and its marks are the means around their 10% and 90% points. Its count includes its share of the bonds, so a formally empty shell has one too.", "Energies are from the Fermi level, and states are counted down to −17 eV. A shell may have gaps between its marks, so its centre is a mean and needn't be a level. Weight in a distant band can pull a mark far out, and the centre too.", "Densities of states are of both spins, and are converged to about 5%, except beside narrow peaks and in dips. Those at the Fermi level are averaged over about 0.1 eV, so beside a steep edge they take in its tail.", "The rest of the states lies in shells that aren't named, such as most elements' outer s, or in no orbital, as between the atoms. Most metals' empty p shells aren't projected on, so their neighbours' counts and shares take in part of that weight.", "The empty d shell of Sr is projected on for the shares, and not for the counts.", "The d shell of Sr is wide enough to take in part of the neighbours' states, so its weight at the Fermi level can be too high."], "structure": {"cell": {"a": 13.584, "b": 4.745, "c": 9.001, "beta": 125.41}, "sites": [["Sr", "4i", 0.0743, 0, 0.3664], ["Sr", "4i", 0.314, 0, 0.9052], ["Ga", "4i", 0.3937, 0, 0.3438]], "relaxed_in": "r²SCAN", "starting_structure": "a calculated one from the Alexandria database"}, "values": {"filled_shells": {"Ga 4s": {"electrons_per_atom": 1.5, "centre_eV": -5.76, "lower_mark_eV": -7.1, "upper_mark_eV": -3.0}, "Ga 4p": {"electrons_per_atom": 3.2, "centre_eV": -1.2, "lower_mark_eV": -3.4, "upper_mark_eV": -0.3}}, "states_at_the_fermi_level_per_eV_per_atom": 0.53, "mean_states_per_eV_per_atom_in_ranges_from_the_fermi_level": {"−1.5 to 0 eV": 0.76, "−0.3 to 0 eV": 0.72, "0 to 0.3 eV": 0.68, "0 to 1.5 eV": 0.93}, "shares_at_the_fermi_level_percent": {"Sr 4d": 51, "Ga 4p": 35, "Ga 4s": 1, "the rest": 13}, "states_at_the_fermi_level_per_eV_per_atom_of_its_element": {"Sr 4d": 0.4, "Ga 4s": 0.023, "Ga 4p": 0.55}}, "ground_state": {"method": "r²SCAN", "program": "our DFT code", "energy_above_hull_meV_per_atom": null, "magnetic_order": "antiferromagnetic"}, "notes_on_the_results": {"notes": ["Within 1.5 eV of the Fermi level the density of states, per eV and atom and averaged over about 0.1 eV, is highest (1.18) at +0.65 eV. Within 1.5 eV of the Fermi level it is lowest (0.53) at −0.05 eV.", "The remaining notes are on the crystal's structure and ground state.", "The spin density's absolute value adds up to 0.69 μB per formula unit, and the moments within atomic spheres, without their signs, to 0.02. Before it's relaxed, this state lies 9.6 meV per atom below the one without spin. DFT often gives a metal weak moments that the real one lacks, so this one's may not be real.", "The lowest ferrimagnetic state lies 2.4 meV per atom above this one, with the full k-points and before either is relaxed.", "The energy above the hull has no value, since the competing phases weren't searched for spins that no one atom holds, which could lower them too. Another structure of this formula, one from Alexandria in space group C2/m too but with its atoms arranged differently, lies 47 meV per atom below the crystal's state without spin."]}, "run_times": {"this_property": ["Our DFT code, r²SCAN single point with density of states, 4 runs (12 atoms, 128 k-points, 672-point k-mesh for the density of states, spin-polarised): 3.3 to 4.8 min each on 16 vCPUs (Intel Xeon), summing to 16 min.", "Of these, the runs added for the analysis of the shells (methods run: r²SCAN) used 2.0 vCPU-hours.", "Of these, the runs added for the analysis of the Fermi level (methods run: r²SCAN) used 2.4 vCPU-hours.", "A calculation may also rest on runs that weren't added for it."]}}